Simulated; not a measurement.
{"material": "amorphous SiO₂/largely crystalline HfO₂ with an oxide layer of 50% Hg and 50% Zr", "family": "dipole layers between amorphous silica and largely crystalline hafnia", "design": {"dopant": "Zr", "codopant": "Hg", "share": 50}, "added_cations_1e14_per_cm2": {"Hg": 3.63, "Zr": 3.63}, "method": "Learned potentials made this structure. NEP89 quenched the two films, and PET-MAD relaxed them, and then, with every mass set to 25 u, melted the middle of the stack at 5000 K, held it at 3200 K for 4.5 ps, cooled it to 1400 K in 9 ps and then to 100 K, and relaxed it. r²SCAN at 500 eV (PAW, Γ point, dipole correction) then relaxed it for up to 12 steps, towards 0.12 eV/Å. Atoms tagged 0 stayed where the potentials put them, and those tagged 2 moved as one body. The undoped stacks' and crystalline oxides' values were calculated beforehand in the DFT code, with the same PAW files. A threshold shift is the vacuum step of a blank, which is the same stack with a layer of HfO₂, less this stack's.", "check_against_measurements": "This method missed its check: for six elements, differences between mean shifts were 0.32 V off, where 0.25 was allowed and predicting no change gives 0.44. That supports a large change's direction, and not its size. The other quantities are unchecked. No measured shift was compared for Hg. No measured shift was compared for Zr.", "limits": "There is no silicon channel, gate metal or fixed charge, and the layer was put at the interface by hand. The potentials have no explicit long-range electrostatics. PET-MAD's energies favour large dipoles more than r²SCAN's do, so it probably exaggerates differences between layers. The slab's free faces can set its gap. The melt's height is fixed by an assumed volume for each oxide, which the added thickness mostly repeats.", "note": "This is one small glass. Its step scatters from glass to glass by 0.6 to 1.2 V, depending on the layer, so only the mean of many is a prediction. A state's shares are as the DFT code divides it among the atoms, and another division would give other shares.", "zero_of_the_shifts": "The blank only adds HfO₂ to HfO₂, which should shift nothing, yet its vacuum step lies 0.26 ± 0.05 V from that of the stack with no layer, for an unknown cause. So the zero of these shifts is unsure by about that much, and those from the blank were mostly more negative than the measured ones.", "left_out_of_the_mean_because": "the gap was under 0.2 eV", "r2SCAN": {"vacuum_step_hafnia_less_silica_eV": -1.831, "slab_gap_eV": 0.006, "highest_filled_state_shares": {"O": 0.95, "Si": 0.03, "Hf": 0.01, "Hg": 0.02, "Zr": 0.0}, "lowest_empty_state_shares": {"O": 0.94, "Si": 0.01, "Hf": 0.02, "Hg": 0.02, "Zr": 0.0}, "threshold_shift_V": 0.865, "largest_force_left_eV_per_angstrom": 1.292, "dopants": {"Hg": {"effective_coordination_number": 1.97, "oxygen_bond_angstrom": 2.132, "share_of_its_oxygens_on_Si": 0.57, "share_of_its_oxygens_on_Hf": 0.57}, "Zr": {"effective_coordination_number": 5.44, "oxygen_bond_angstrom": 2.09, "share_of_its_oxygens_on_Si": 0.21, "share_of_its_oxygens_on_Hf": 0.79}}, "Si_O_Si_bridges": 42, "oxygens_on_one_Si": 12, "O_O_bonds": 0}, "structure_from_the_learned_potentials": {"cell_angstrom": [10.5, 10.5, 29.0], "elements": "O Si Si Si O O O Si O O O O O O O Si O O Si Si O O Si O O Si O O Si O Si O Si O Si O O O Si O O O O O Si Si O O O Si O O O O Si O O Si O O O O O Si O Si O Si Si Si O O O O Hf O O O Hf Hf O Hf O Hf Hf O O Hf O O O O Hf O O O O Hf Hf O O O Hf O O Hf O O O O Hf O Hf Hf O O Hf Hf Hf O O O O O O O O O Hf O O Hf Hf Hf Hf O O O O Hf O O O O Hg O O Hg O O O O O Zr O Zr Zr Hg O Zr Hg O O O", "tags": "00010101100101010011101101110001011110000001000010010101011110101100010112121211111222221212111212222222112122211212121121221211112122121122211111111111111111111111", "positions_angstrom": [[7.743, 0.365, 5.486], [9.655, 6.299, 8.105], [7.18, 1.645, 6.361], [8.511, 6.891, 11.005], [1.966, 5.513, 5.688], [2.837, 3.806, 9.69], [10.245, 7.582, 7.32], [1.716, 9.576, 12.09], [1.676, 0.204, 10.924], [6.762, 8.245, 5.292], [7.498, 1.3, 7.939], [9.782, 10.404, 10.01], [8.402, 5.485, 7.454], [4.812, 7.576, 11.96], [0.429, 5.288, 8.027], [10.36, 6.884, 16.514], [3.124, 0.401, 6.713], [3.268, 7.054, 7.451], [2.04, 4.591, 13.882], [2.89, 4.59, 11.103], [7.008, 6.238, 11.155], [9.973, 4.476, 5.735], [5.341, 6.354, 11.089], [1.326, 5.991, 13.398], [5.882, 6.712, 7.279], [0.863, 6.548, 11.966], [8.479, 8.449, 11.427], [7.219, 10.235, 10.074], [1.796, 0.036, 7.583], [5.55, 1.588, 6.162], [4.544, 6.226, 8.037], [1.132, 8.114, 11.682], [3.195, 3.532, 8.129], [9.073, 6.776, 9.502], [9.666, 0.011, 13.693], [0.643, 10.056, 13.21], [10.098, 1.08, 14.888], [1.057, 1.199, 8.477], [6.973, 10.341, 8.488], [4.412, 6.795, 5.152], [4.245, 4.676, 7.655], [9.366, 8.758, 5.3], [4.045, 2.17, 8.238], [6.474, 1.26, 15.447], [7.913, 9.271, 5.881], [8.308, 4.665, 6.057], [7.144, 5.593, 5.254], [2.264, 9.379, 8.628], [2.397, 3.821, 12.446], [2.872, 6.86, 5.873], [5.365, 10.351, 8.13], [4.881, 6.6, 9.55], [7.734, 9.245, 7.53], [3.211, 9.494, 12.682], [6.051, 6.814, 5.667], [0.131, 2.418, 10.527], [7.751, 3.126, 6.031], [8.564, 9.993, 10.979], [1.622, 10.485, 16.22], [4.543, 10.128, 15.999], [5.287, 3.985, 16.359], [1.903, 3.441, 7.117], [9.728, 6.214, 11.87], [0.908, 4.65, 6.594], [4.46, 5.02, 11.434], [4.459, 8.557, 13.202], [0.64, 10.018, 6.612], [0.274, 8.526, 6.12], [4.538, 0.976, 7.28], [0.548, 0.967, 10.015], [1.712, 7.989, 5.482], [6.039, 6.08, 14.205], [8.187, 5.564, 18.686], [2.118, 5.827, 22.026], [10.017, 2.241, 19.553], [10.091, 2.332, 21.82], [3.546, 6.98, 16.952], [2.118, 9.328, 22.029], [4.509, 2.489, 19.752], [4.521, 5.874, 19.729], [6.009, 0.632, 20.288], [9.994, 5.962, 19.558], [3.508, 0.685, 19.859], [3.584, 9.326, 23.427], [6.248, 0.584, 22.325], [7.364, 2.335, 22.027], [4.836, 5.833, 21.842], [6.248, 7.581, 22.325], [9.119, 7.876, 17.003], [4.879, 0.58, 23.799], [8.205, 2.62, 18.806], [7.694, 4.084, 23.843], [9.964, 9.222, 19.821], [6.483, 7.818, 16.335], [0.227, 4.088, 20.07], [7.361, 9.333, 22.03], [5.974, 4.037, 20.17], [3.584, 2.326, 23.427], [8.841, 2.332, 23.407], [10.133, 7.582, 23.774], [7.693, 0.584, 23.842], [10.089, 5.831, 21.82], [3.583, 5.827, 23.424], [4.836, 9.332, 21.843], [3.547, 7.543, 19.962], [2.024, 0.481, 18.428], [2.436, 7.576, 23.843], [0.845, 0.663, 20.196], [2.436, 4.077, 23.842], [4.879, 7.578, 23.8], [1.004, 0.577, 22.308], [1.033, 3.652, 14.738], [4.747, 5.912, 15.723], [1.004, 4.077, 22.305], [3.19, 1.976, 14.831], [2.436, 0.576, 23.848], [2.976, 8.688, 16.204], [8.841, 5.831, 23.407], [1.51, 2.009, 15.814], [3.448, 4.153, 19.625], [10.134, 4.078, 23.775], [6.048, 7.489, 20.148], [10.131, 0.581, 23.775], [4.879, 4.08, 23.801], [8.24, 10.412, 17.073], [4.837, 2.334, 21.844], [0.446, 9.589, 18.195], [1.811, 5.801, 10.873], [4.578, 9.266, 19.693], [0.659, 7.557, 20.26], [2.119, 2.325, 22.029], [7.154, 7.441, 18.252], [1.003, 7.578, 22.305], [8.84, 9.331, 23.407], [7.232, 0.726, 18.64], [7.363, 5.832, 22.028], [3.021, 1.985, 17.428], [8.808, 0.412, 19.842], [7.694, 7.581, 23.842], [6.248, 4.082, 22.326], [10.089, 9.331, 21.82], [5.726, 5.891, 18.033], [6.192, 9.378, 18.425], [3.877, 7.816, 14.535], [9.599, 2.999, 12.204], [9.846, 6.001, 15.275], [5.8, 9.365, 13.585], [7.935, 6.312, 14.723], [5.715, 2.123, 18.117], [8.854, 9.413, 14.565], [0.384, 6.066, 17.802], [0.458, 1.9, 17.801], [8.036, 3.975, 16.378], [4.726, 1.99, 16.061], [0.92, 8.035, 15.976], [6.911, 4.055, 17.899], [10.025, 9.761, 16.366], [8.641, 3.388, 14.535], [8.669, 7.795, 19.632], [6.451, 9.734, 15.448], [6.893, 2.991, 10.663], [8.742, 0.371, 12.365], [3.332, 4.982, 14.733], [3.227, 9.38, 18.141]]}, "structure_after_r2SCAN": {"cell_angstrom": [10.5, 10.5, 29.0], "elements": "O Si Si Si O O O Si O O O O O O O Si O O Si Si O O Si O O Si O O Si O Si O Si O Si O O O Si O O O O O Si Si O O O Si O O O O Si O O Si O O O O O Si O Si O Si Si Si O O O O Hf O O O Hf Hf O Hf O Hf Hf O O Hf O O O O Hf O O O O Hf Hf O O O Hf O O Hf O O O O Hf O Hf Hf O O Hf Hf Hf O O O O O O O O O Hf O O Hf Hf Hf Hf O O O O Hf O O O O Hg O O Hg O O O O O Zr O Zr Zr Hg O Zr Hg O O O", "tags": "00010101100101010011101101110001011110000001000010010101011110101100010112121211111222221212111212222222112122211212121121221211112122121122211111111111111111111111", "positions_angstrom": [[7.743, 0.365, 5.486], [9.655, 6.299, 8.105], [7.18, 1.645, 6.361], [8.454, 6.856, 10.983], [1.966, 5.513, 5.688], [2.767, 3.77, 9.681], [10.245, 7.582, 7.32], [1.571, 9.549, 12.102], [1.564, 0.196, 10.962], [6.762, 8.245, 5.292], [7.498, 1.3, 7.939], [9.755, 10.282, 9.948], [8.402, 5.485, 7.454], [4.68, 7.474, 12.001], [0.429, 5.288, 8.027], [10.004, 6.689, 16.446], [3.124, 0.401, 6.713], [3.268, 7.054, 7.451], [1.842, 4.473, 13.805], [2.818, 4.545, 11.076], [6.939, 6.207, 11.18], [9.973, 4.476, 5.735], [5.258, 6.314, 11.081], [1.186, 5.897, 13.375], [5.882, 6.712, 7.279], [0.775, 6.506, 11.946], [8.431, 8.407, 11.422], [7.172, 10.203, 10.065], [1.796, 0.036, 7.583], [5.55, 1.588, 6.162], [4.544, 6.226, 8.037], [1.019, 8.073, 11.695], [3.195, 3.532, 8.129], [9.028, 6.764, 9.496], [9.478, 0.034, 13.598], [0.464, 10.033, 13.2], [9.802, 1.278, 14.63], [1.057, 1.199, 8.477], [6.973, 10.341, 8.488], [4.412, 6.795, 5.152], [4.245, 4.676, 7.655], [9.366, 8.758, 5.3], [4.045, 2.17, 8.238], [6.114, 1.091, 15.419], [7.913, 9.271, 5.881], [8.308, 4.665, 6.057], [7.144, 5.593, 5.254], [2.264, 9.379, 8.628], [2.338, 3.761, 12.419], [2.872, 6.86, 5.873], [5.365, 10.351, 8.13], [4.843, 6.607, 9.56], [7.734, 9.245, 7.53], [3.047, 9.401, 12.738], [6.051, 6.814, 5.667], [-0.084, 2.362, 10.537], [7.751, 3.126, 6.031], [8.513, 9.933, 10.911], [1.15, 10.33, 16.086], [4.136, 9.964, 15.973], [5.003, 3.819, 16.309], [1.903, 3.441, 7.117], [9.656, 6.131, 11.828], [0.908, 4.65, 6.594], [4.404, 4.953, 11.394], [4.257, 8.416, 13.251], [0.64, 10.018, 6.612], [0.274, 8.526, 6.12], [4.538, 0.976, 7.28], [0.461, 0.93, 9.99], [1.712, 7.989, 5.482], [5.714, 5.623, 14.087], [7.724, 5.423, 18.578], [1.621, 5.7, 21.963], [9.589, 2.106, 19.492], [9.594, 2.204, 21.756], [3.108, 6.802, 16.921], [1.622, 9.2, 21.966], [4.076, 2.3, 19.712], [4.072, 5.565, 19.676], [5.559, 0.471, 20.16], [9.537, 5.814, 19.512], [3.042, 0.57, 19.784], [3.088, 9.199, 23.363], [5.752, 0.456, 22.262], [6.868, 2.207, 21.964], [4.34, 5.705, 21.779], [5.752, 7.454, 22.262], [8.746, 7.693, 16.887], [4.383, 0.453, 23.736], [7.821, 2.465, 18.592], [7.198, 3.956, 23.78], [9.506, 9.078, 19.77], [6.057, 7.443, 16.217], [-0.241, 3.961, 19.98], [6.865, 9.206, 21.967], [5.504, 3.942, 19.983], [3.088, 2.198, 23.364], [8.345, 2.204, 23.344], [9.637, 7.454, 23.711], [7.196, 0.457, 23.779], [9.593, 5.703, 21.756], [3.087, 5.699, 23.361], [4.34, 9.204, 21.78], [3.269, 7.464, 19.837], [1.552, 0.361, 18.396], [1.94, 7.448, 23.78], [0.379, 0.539, 20.11], [1.94, 3.949, 23.779], [4.383, 7.45, 23.737], [0.508, 0.449, 22.244], [0.695, 3.44, 14.464], [4.409, 5.799, 15.791], [0.508, 3.949, 22.242], [2.898, 1.84, 14.699], [1.939, 0.449, 23.784], [2.577, 8.487, 16.179], [8.345, 5.703, 23.344], [1.279, 1.799, 15.73], [2.964, 3.918, 19.506], [9.638, 3.951, 23.712], [5.564, 7.341, 20.047], [9.635, 0.454, 23.712], [4.383, 3.953, 23.738], [7.811, 10.191, 16.979], [4.341, 2.206, 21.781], [0.021, 9.47, 18.138], [1.75, 5.767, 10.88], [4.167, 9.238, 19.59], [0.185, 7.412, 20.125], [1.622, 2.198, 21.966], [6.665, 7.252, 18.205], [0.507, 7.45, 22.242], [8.344, 9.204, 23.344], [6.833, 0.58, 18.555], [6.867, 5.704, 21.965], [2.641, 1.794, 17.308], [8.36, 0.292, 19.754], [7.198, 7.454, 23.778], [5.752, 3.955, 22.262], [9.593, 9.204, 21.756], [5.24, 5.689, 17.969], [5.737, 9.242, 18.204], [3.615, 7.595, 14.52], [8.958, 2.987, 11.846], [9.53, 5.903, 15.12], [5.601, 9.167, 13.72], [7.548, 6.28, 14.711], [5.306, 1.979, 18.064], [8.708, 9.414, 14.463], [-0.079, 5.808, 17.713], [0.07, 1.797, 17.737], [7.632, 3.987, 16.201], [4.392, 1.845, 16.018], [0.576, 7.843, 15.96], [6.476, 3.895, 17.862], [9.618, 9.521, 16.322], [9.188, 3.448, 15.105], [8.156, 7.709, 19.514], [6.048, 9.6, 15.607], [6.655, 4.024, 12.903], [8.616, 0.359, 12.252], [2.949, 4.728, 14.903], [2.778, 9.273, 18.064]]}, "run_times": ["melt and quench of 2 cells with the learned potential PET-MAD, 64 runs (164 atoms): 2,432 to 6,068 s each on 4 vCPUs (AMD EPYC, Intel Xeon).", "r²SCAN relaxation, 117 runs (164 atoms): 139 to 2,108 s each on 16 vCPUs (AMD EPYC, Intel Xeon).", "HSE06 single point, 2 runs (164 atoms): 415 to 482 s each on 16 vCPUs (AMD EPYC)."]}